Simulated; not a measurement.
{"formula": "SnGe3O8", "space_group": "Immm", "property": "electronic permittivity and Born charges", "method": {"name": "HSE06 perturbation theory, with the ions held, on the structure from r²SCAN", "program": "dft", "known_error": "In our tests of HSE06 on 19 crystals without moments, the electronic permittivity was typically 2% from the measured one, and at worst 35% too low."}, "notes": ["Those differ slightly, which adds to the error of any difference between the runs, and can by itself fail a check.", "The indices and the reflectance, at normal incidence, hold well below the gap and above the vibrations, and the polarisability is by Clausius and Mossotti's relation. A single permittivity is a mean over directions, and the single index and the reflectance follow from the mean electronic permittivity. The principal indices are listed lowest first, and the birefringence is their spread.", "Tensors have x along a and y in the plane of a and b, and a Born tensor is that of the atom at its site's listed position, with a row for each direction of the field. An element's sites are numbered in the structure's order.", "The structure's stability wasn't tested in HSE06.", "The values leave out spin–orbit coupling.", "The remaining notes are on the crystal's structure and ground state.", "The gap of an oxide of Zn, Cd, In or tetravalent Sn in r²SCAN is often half the real one."], "caution": "Some of these results are doubtful; see the notes after them.", "values": {"electronic_permittivity": 3.92, "refractive_index": 1.98, "principal_refractive_indices": [1.946, 1.955, 2.037], "birefringence": 0.09, "reflectance_below_the_gap": 0.108, "electronic_polarisability_Å3_per_formula_unit": 14.1, "electronic_permittivity_tensor": [[4.15, 0, 0], [0, 3.79, 0], [0, 0, 3.82]], "born_charges_e": [{"site": "Sn", "mean": 4.25, "tensor": [[4.46, 0, 0], [0, 3.73, 0], [0, 0, 4.56]]}, {"site": "Ge1", "mean": 4.36, "tensor": [[4.43, 0, 0], [0, 3.81, 0], [0, 0, 4.83]]}, {"site": "Ge2", "mean": 4.29, "tensor": [[4.58, 0, 0], [0, 4.72, 0], [0, 0, 3.57]]}, {"site": "O1", "mean": -2.14, "tensor": [[-2.33, 0, 0], [0, -1.39, 0], [0, 0, -2.68]]}, {"site": "O2", "mean": -2.16, "tensor": [[-2.27, 0, 0], [0, -1.36, 0], [0, 0, -2.84]]}, {"site": "O3", "mean": -2.15, "tensor": [[-2.21, 0.13, 0], [0.14, -2.87, 0], [0, 0, -1.37]]}]}, "structure": {"cell": {"a": 5.914, "b": 6.322, "c": 6.424}, "sites": [["Sn", "2a", 0, 0, 0], ["Ge", "2b", 0, 0.5, 0.5], ["Ge", "4f", 0.2527, 0.5, 0], ["O", "4i", 0, 0, 0.3144], ["O", "4j", 0.5, 0, 0.3107], ["O", "8n", 0.2667, 0.1998, 0]], "relaxed_in": "r²SCAN", "starting_structure": "an ordered model of a disordered alloy, made by putting other elements into a structure from the Materials Project or the Crystallography Open Database and relaxing it with the learned potential PET-OMat"}, "ground_state": {"method": "r²SCAN", "program": "dft", "energy_above_hull_meV_per_atom": 42, "magnetic_order": "none"}, "notes_on_the_results": {"notes": ["The field's k-mesh was a little too coarse. So HSE06's response is corrected by two thirds of the change that r²SCAN shows from that mesh to a converged one, since HSE06's electronic permittivity changed by about that share in our tests. Uncorrected, the mean electronic permittivity is 3.88."]}, "run_times": {"this_property": ["HSE06 single point (12 atoms, 32 k-points): 8 s on 16 vCPUs (AMD EPYC).", "HSE06 DFPT permittivity and Born charges with their ground state (12 atoms, 32 k-points): 3.2 min on 16 vCPUs (AMD EPYC).", "r²SCAN DFPT permittivity and Born charges with their ground state (12 atoms, 32 k-points): 1.8 min on 4 vCPUs (Intel Xeon).", "r²SCAN DFPT permittivity and Born charges with their ground state (12 atoms, 5×5×5 k-mesh, 5×5×5 k-mesh for the density and further k-points of its own for the field's response): 19 s on 16 vCPUs (AMD EPYC).", "Together these used 65 vCPU-minutes."]}}